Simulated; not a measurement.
{"formula": "RbAgSe4", "space_group": "P2_12_12_1", "property": "point defect", "of": {"defect": "Se vacancy", "site": ["Se", "4a", 0.1301, 0.6825, 0.6153]}, "method": {"name": "DD-RSH-CAM supercell at one k-point, with the atoms held where r²SCAN+rVV10 left them after a search in PBEsol, and corrected for its size", "program": "VASP 6.6.1, with our DFT code for the band gap and the permittivities, and pydefect 0.10.1 for the correction", "known_error": "Seven anion vacancies' levels were 0.2 eV from measured ones on average."}, "notes": ["Charges from +2 to −2 were calculated, in a supercell of 48 atoms whose images lie 10.6 Å apart. There, at one mean-value k-point, away from Γ, VASP relaxed 17 defect structures with PBEsol, and then, with r²SCAN+rVV10, the best at each charge that the defect held. A relaxation stops, often at its first step in the second functional, once it is predicted to gain under 4 meV more in the first or 8 meV in the second, and that gain is counted. One that runs out of steps may have up to 50 meV left. The size correction (after Kumagai and Oba) uses a static permittivity of 8.6 to 9.8 by axis. Of three sites it is on the one that is lowest at a charge of 0, by 0.02 and 0.33 eV in PBEsol. Its other charges were started only there, and on another site its levels may differ. Of the four sites that Se has, only three were calculated.", "Only the nearest neighbours are listed, so longer bonds may be left out.", "The remaining notes are on the crystal's structure and ground state.", "r²SCAN+rVV10 puts Cu's and Ag's filled d levels too high, so such a compound's gap is typically 0.6 to 1.1 eV too narrow, and can close."], "caution": "Some of these results are doubtful; see the notes after them.", "structure": {"cell": {"a": 5.765, "b": 8.852, "c": 13.274}, "sites": [["Rb", "4a", 0.1654, 0.055, 0.3388], ["Ag", "4a", 0.0353, 0.1349, 0.0661], ["Se", "4a", 0.0873, 0.5799, 0.9227], ["Se", "4a", 0.1301, 0.6825, 0.6153], ["Se", "4a", 0.135, 0.3626, 0.8168], ["Se", "4a", 0.1917, 0.8617, 0.1034]], "relaxed_in": "r²SCAN+rVV10", "starting_structure": "a measured one from the Crystallography Open Database"}, "values": {"host_band_gap_eV": 2.29, "stable_charges": [1, 0, -2], "further_charges_may_be_stable": true, "transition_levels": [{"charges": "+1/0", "above_valence_band_eV": 0.06, "below_conduction_band_eV": 2.23}, {"charges": "0/-2", "above_valence_band_eV": 2.07, "below_conduction_band_eV": 0.23}]}, "ground_state": {"method": "r²SCAN+rVV10", "program": "our DFT code", "energy_above_hull_meV_per_atom": 0, "magnetic_order": "none"}, "notes_on_the_results": {"notes": ["VASP then ran DD-RSH-CAM on five of the defect's structures and on the perfect cell, with the atoms held. Those are the states that were stable in r²SCAN or might become so, and the hybrid hasn't tested any other charge. The valence-band top is the perfect cell's highest level, moved by r²SCAN's step from its k-point to the true top, and the gap of 2.3 eV is DD-RSH-CAM's by our DFT code. DD-RSH-CAM's share of exact exchange falls from 100% at short range to 15% at long range, which is the inverse of the crystal's electronic permittivity, and is half way between at 0.4 Å.", "As the Fermi level rises through the gap, the defect's charge goes from +1 to 0, then −2. (+1/0) lies 0.06 eV above the valence-band top and 2.23 eV below the conduction-band bottom. (0/−2) lies 2.07 eV above the valence-band top and 0.23 eV below the conduction-band bottom. It takes more than one electron at once, but there the charge −1 lies 0.05 eV higher, so near that a negative U isn't shown.", "Counting from the valence-band top, the study from r²SCAN+rVV10's energies, in HSE06's gap of 1.9 eV, has (+1/0) at 0.01 eV; (0/−1) at 1.48 eV; (−1/−2) at 1.66 eV. That puts (+1/0) 1.93 eV, (0/−1) 0.47 eV and (−1/−2) 0.28 eV below HSE06's conduction-band bottom. Not all of that study's levels are settled.", "At a charge of 0, its nearest Se (at first 2.39 Å away) moves about 0.7 Å inwards, and its 2 nearest Ag (at first 2.61 Å away) move by up to 0.8 Å outwards and 0.3 Å inwards. At a charge of +1, with one unpaired electron and 54% of the atoms' spin on two Se, its nearest Se (at first 2.39 Å away) moves about 0.3 Å inwards, and its 2 nearest Ag (at first 2.61 Å away) move by 0.4 to 0.6 Å outwards. At a charge of −2, one Se atom nearby moves 1.5 Å, to lie between two empty sites, and then has 1 Se at 2.42 Å and 2 Ag at 2.71 Å, while one other Se atom moves 0.8 Å, and 4 atoms have between them formed 2 Se–Se bonds of 2.45 to 2.65 Å.", "At a charge of −2, DD-RSH-CAM leaves a force of 1.1 eV/Å, net of any in the perfect cell, on an atom, so that state might gain up to some tenths of an eV by relaxing.", "That near the conduction-band bottom, and at so high a charge, (0/−2) may not lie in the gap at all, given the error of the correction for the cell's size.", "The level (+1/0) lies so near the valence-band top that the charge +1 may not be stable. In the study in r²SCAN, the last electron at a charge of −2 is bound hardly more deeply, if at all, than one that traps itself in the perfect crystal, which gains 0.23 eV with its self-interaction avoided. So it may belong or pass to the host, and that charge may not be stable."]}, "run_times": {"this_property": ["Our DFT code, r²SCAN DFPT permittivity and Born charges with their ground state (24 atoms, 36 k-points, further k-points of its own for the field's response): 2.2 min on 16 vCPUs (AMD EPYC).", "Our DFT code, RPA@r²SCAN dielectric matrix at one q-point with its ground state (24 atoms, 2 k-points, 2,826 empty bands, 100 eV screening cutoff): 3.9 min on 16 vCPUs (AMD EPYC).", "Our DFT code, DD-RSH-CAM single point (24 atoms, 16 k-points): 4.1 min on 32 vCPUs (AMD EPYC).", "Our DFT code, DD-RSH-CAM's screened stand-in single point with band energies (24 atoms, 16 k-points, bands at 3 k-points): 5.9 min on 32 vCPUs (AMD EPYC).", "Our DFT code, r²SCAN single point (24 atoms, 16 k-points): 30 s on 4 vCPUs (AMD EPYC).", "Our DFT code, r²SCAN single point (24 atoms, 60 k-points): 22 s on 16 vCPUs (AMD EPYC).", "Our DFT code, r²SCAN single point with band energies, 2 runs (24 atoms, 16 k-points): 21 s (bands at 21 k-points) and 38 s (bands at 43 k-points) on 16 vCPUs (AMD EPYC).", "Our DFT code, r²SCAN single point with band energies, 2 runs (24 atoms): 36 s (16 k-points, bands at 6 k-points) and 49 s (32 k-points, bands at 4 k-points) on 4 vCPUs (AMD EPYC).", "Our DFT code, HSE06 single point with band energies (24 atoms, 16 k-points, bands at 3 k-points): 4.8 min on 32 vCPUs (AMD EPYC).", "Our DFT code, r²SCAN DFPT Γ-point phonons, permittivity and Born charges with their ground state (24 atoms, 36 k-points, further k-points of its own for the field's response): 6.9 min on 16 vCPUs (AMD EPYC).", "pydefect, finite-size charge corrections, 20 runs: 2 to 3 s each on 4 vCPUs (AMD EPYC), summing to 47 s.", "Its runs, timed or not, include those on the perfect crystal, and the semilocal search for the defect's structures."]}}